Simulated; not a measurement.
{"formula": "Cs2RhAgH6", "space_group": "P-3m1", "property": "effective masses", "method": {"name": "r²SCAN without spin–orbit coupling or phonons, as the bare bands' conductivity masses, averaged over each edge's carriers at 300 K", "program": "The DFT code and BoltzTraP2 26.3.1", "known_error": "We have no test on the edges of a gap that may lie between d levels, whose masses depend strongly on the functional."}, "notes": ["A carrier's mass is the harmonic mean over directions.", "The distance to the next band is the least at one k-point, among the states within 0.1 eV of the edge.", "The remaining notes are on the crystal's structure and ground state.", "The gap in r²SCAN is typically 20 to 30% too narrow, by our tests."], "values": {"electron_mass_mₑ": 1.7, "electron_masses_by_direction_mₑ": {"in the ab plane": 3.1, "along c": 0.92}, "electron_density_of_states_mass_mₑ": 4.6, "effective_density_of_conduction_states_at_300_K_per_cm3": 2.5e+20, "conduction_bottom_at": "L", "distance_to_the_next_conduction_band_eV": 0.0, "hole_mass_mₑ": 2.4, "hole_masses_by_direction_mₑ": {"in the ab plane": 5.3, "along c": 1.1}, "hole_density_of_states_mass_mₑ": 5.0, "effective_density_of_valence_states_at_300_K_per_cm3": 2.8e+20, "valence_top_at": "L", "distance_to_the_next_valence_band_eV": 0.01}, "structure": {"cell": {"a": 6.267, "c": 5.307}, "sites": [["Cs", "2d", "1/3", "2/3", 0.2577], ["Rh", "1a", 0, 0, 0], ["Ag", "1b", 0, 0, 0.5], ["H", "6i", 0.1272, 0.8728, 0.8217]], "relaxed_in": "r²SCAN", "starting_structure": "a calculated one from the Alexandria database"}, "ground_state": {"method": "r²SCAN", "program": "dft", "energy_above_hull_meV_per_atom": 0, "magnetic_order": "none"}, "run_times": {"this_property": ["r²SCAN single point with band energies (10 atoms, 80 k-points, bands at 51 k-points): 5 s on 4 vCPUs (AMD EPYC).", "r²SCAN single point with band energies, 4 runs (10 atoms, 80 k-points): from 6 s (bands at 261 k-points) to 9 s (bands at 320 k-points) on 16 vCPUs (AMD EPYC), summing to 31 s.", "BoltzTraP2, band interpolation and Boltzmann transport (10 atoms, 4 bands, 534 irreducible k-points): 6 s on 4 vCPUs (Intel Xeon).", "Together these used 9.0 vCPU-minutes."]}}